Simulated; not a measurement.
{"formula": "MnFe3", "space_group": "P6_3/mmc", "property": "Bader charges", "method": {"name": "r²SCAN, with Bader's analysis of the density", "program": "our DFT code", "known_error": "In our tests on over 100 crystals, our DFT code's and VASP's mean charges of an element differed by 0.01 e in the median, and by about 0.3 e at most, in perchlorates, where our DFT code's match a calculation with all the electrons."}, "notes": ["A Bader charge is not an oxidation state: in a salt it's usually smaller, and in an alloy it also counts how the atoms share the space.", "Our own script averages the atoms' charges, and gives any maximum of the density on a bond between two like atoms of a non-metal or metalloid to those atoms.", "Electrons between the atoms, as in an electride, count as an atom's unless the density has a maximum there.", "The remaining notes are on the crystal's structure and ground state.", "r²SCAN puts the magnetic metals Cr, Fe and Co too low in energy beside many of their compounds, so one that has been made can seem unstable, most of all where that element is among its competing phases.", "r²SCAN can give a metal moments that are too large, or that the real one lacks, and can choose the wrong order."], "caution": "The crystal's structure or ground state is in some doubt; see the notes after the results.", "values": {"mean_charges_e": {"Mn": 0.43, "Fe": -0.14}, "mean_basin_volumes_Å3": {"Mn": 11.3, "Fe": 12.2}}, "structure": {"cell": {"a": 5.142, "c": 8.363}, "sites": [["Mn", "2a", 0, 0, 0], ["Mn", "2c", "1/3", "2/3", 0.25], ["Fe", "6g", 0.5, 0, 0], ["Fe", "6h", 0.8242, 0.6484, 0.25]], "relaxed_in": "r²SCAN", "starting_structure": "a calculated one from the Alexandria database"}, "ground_state": {"method": "r²SCAN", "program": "our DFT code", "energy_above_hull_meV_per_atom": 127, "magnetic_order": "ferrimagnetic"}, "notes_on_the_results": {"notes": ["The remaining notes are on the crystal's structure and ground state.", "Another structure of this formula, one from the Materials Project in space group P4/mmm, lies 48 meV per atom below the crystal."]}, "run_times": {"this_property": ["Our DFT code, r²SCAN single point with Bader charges (16 atoms, 600 k-points, spin-polarised): 46 s on 16 vCPUs (AMD EPYC)."]}}